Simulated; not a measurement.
{"formula": "CsTmZnSe3", "space_group": "Cmcm", "property": "point defect", "of": {"defect": "Cs on Tm's site"}, "method": {"name": "r²SCAN+rVV10 supercell at one k-point, searched from several starting structures in PBEsol, corrected for its size, and set against HSE06's band edges", "program": "VASP 6.6.1, with our DFT code for the band edges and the permittivity, and pydefect 0.10.1 for the correction", "known_error": "This sort of defect wasn't checked systematically, but donors' levels deeper than 0.1 eV were 0.4 eV from measured ones on average, and anion vacancies' 0.6 eV, and localised holes were up to 0.8 eV too deep; formation energies were 0.5 eV off for Schottky and Frenkel pairs, nearly all in halides, and a like calculation of neutral oxygen vacancies was 0.8 eV off."}, "notes": ["Charges from +2 to −2 were calculated, in a supercell of 48 atoms whose images lie 10.0 Å apart. There, at one mean-value k-point, away from Γ, VASP relaxed 15 defect structures with PBEsol, and then, with r²SCAN+rVV10, the best at each charge that the defect held. A relaxation stops, often at its first step in the second functional, once it is predicted to gain under 4 meV more in the first or 8 meV in the second, and that gain is counted. One that runs out of steps may have up to 50 meV left. The size correction (after Kumagai and Oba) uses a static permittivity of 6.7 to 12.2 by axis.", "The competing phases have Tm only as trivalent, so a real phase with another valence could raise the defect's least cost.", "The remaining notes are on the crystal's structure and ground state.", "Tm is calculated as trivalent, with its 4f electrons held in the core, so their moment and levels are left out. Its PAW file is pslibrary's, regenerated with an added f projector that was set by agreement with VASP.", "Tm's empty 4f level may really lie below the conduction band, and narrow the gap.", "The gap in r²SCAN+rVV10 is usually too narrow, unless a real 4f level lies inside it."], "caution": "Some of these results are doubtful; see the notes after them.", "values": {"host_band_gap_eV": 3.07, "stable_charges": [0, -1, -2], "further_charges_may_be_stable": true, "transition_levels": [{"charges": "0/-1", "above_valence_band_eV": null, "below_conduction_band_eV": null}, {"charges": "-1/-2", "above_valence_band_eV": 1.25, "below_conduction_band_eV": 1.82, "kind": "hole localised at the defect"}], "formation_energy_with_fermi_level_at_valence_band_top_eV": {"0": 2.95, "-1": 3.65, "-2": 4.89}, "formation_energy_with_fermi_level_in_mid_gap_eV": 1.82, "growth_for_these_energies": {"favours_the_defect": "most", "chemical_potentials_from_elements_at_0_K_eV": {"Cs": -2.06, "Tm": -5.45}, "in_equilibrium_with": ["solid Cs₂Se₃ from the Materials Project", "solid Cs₂ZnSe₂ (structure by analogy)", "solid Cs₂Zn₃Se₄ (structure by analogy)"]}, "opposite_growth": {"chemical_potentials_from_elements_at_0_K_eV": {"Cs": -2.0, "Tm": -3.01}, "in_equilibrium_with": ["elemental Zn", "solid ZnSe from the Materials Project", "solid CsTm₃Se₅ (structure by analogy)"], "adds_to_formation_energy_eV": 2.37}, "unpaired_electrons_outside_4f_shells": {"0": 0, "-1": 1, "-2": 0}, "capture_of_a_carrier": {"charge_before": -1, "captures": "electron", "zero_phonon_line_eV": 1.82, "relaxation_energy_eV": 0.61, "mean_phonon_energy_meV": 17, "huang_rhys_factor": 37.0, "classical_barrier_to_nonradiative_capture_eV": 0.59, "emission_peak_if_radiative_eV": 1.21, "emission_width_at_300_K_eV": 0.43}}, "structure": {"cell": {"a": 4.08, "b": 15.806, "c": 10.761}, "sites": [["Cs", "4c", 0, 0.2583, 0.25], ["Tm", "4a", 0, 0, 0], ["Zn", "4c", 0, 0.5407, 0.25], ["Se", "4c", 0, 0.946, 0.25], ["Se", "8f", 0, 0.3822, 0.5556]], "relaxed_in": "r²SCAN+rVV10", "starting_structure": "a measured one from the Crystallography Open Database"}, "ground_state": {"method": "r²SCAN+rVV10", "program": "our DFT code", "energy_above_hull_meV_per_atom": 0, "magnetic_order_without_4f_moments": "none"}, "notes_on_the_results": {"notes": ["Aligned by the mean electrostatic potential, HSE06's valence-band top lies 0.29 eV below r²SCAN+rVV10's, and its conduction-band bottom 0.19 eV above r²SCAN+rVV10's, whose gap is 2.59 eV with the supercell's settings. The 4f electrons of Tm are held in the core, so any band edge, level or trapping that they would bring is left out. Unless it is said below, a deep level stays put while those edges move, so its depth changes by that edge's shift.", "The level (0/−1) isn't settled, since if the localised hole comes out too deep, it comes out too near the valence band. The crossing (0/−2) doesn't depend on that, and lies 0.97 eV above the valence-band top. At the level (−1/−2) the hole is localised on a pair of Se that were 3.78 Å apart. Its energy is taken from the orbital that it empties, in the distorted cell with that orbital filled, since r²SCAN would spread it out, and moves with the valence-band top from r²SCAN to HSE06.", "At a charge of −2, it has 6 Se at 3.09 to 3.27 Å and 4 Zn at 3.43 to 3.49 Å, where Tm had 6 Se at 2.82 Å and 4 Zn at 3.44 Å. At a charge of 0, it has 4 Se at 3.11 to 3.38 Å and 2 Zn at 3.49 to 3.65 Å, where Tm had 6 Se at 2.82 Å and 4 Zn at 3.44 Å (of which 2 Zn are now 3.89 to 4.15 Å away and 2 Se are now 3.89 to 4.27 Å away), and lies 1.7 Å off the site, and one Se atom has moved 1.4 Å away from the defect's site, and two Se have formed a bond of 2.45 Å. At a charge of −1 the defect has the localised hole. It is shared by two Se, which close from 3.78 to 3.23 Å and hold 44% and 23% of its orbital.", "At a charge of −1 the defect can capture an electron from the conduction-band bottom, which frees 1.82 eV. The atoms then move, by 11.3 amu^½ Å in mass-weighted distance, and give 0.61 eV to phonons, so the emission peaks at 1.21 eV. Of that relaxation, 0.15 eV is the correction for the cell's size, mostly for the ions' polarisation beyond it. The motion and its forces are only those within the cell. By the forces that set off that motion, the phonons' mean energy is 17 meV, and so the Huang–Rhys factor is 37. That makes the band 0.24 eV wide at half its height in the cold, and 0.43 eV at 300 K. The two states' parabolas cross 0.59 eV up, which is the classical barrier to capture without light. Any error in HSE06's gap passes into these energies. Stiff modes rule the phonons' mean energy, so the Huang–Rhys factor is a lower bound. In our tests in GaN, this method's emission peaks were 0.15 to 0.9 eV too low.", "At a charge of +1, r²SCAN+rVV10's own state would be stable. It is left out, since this method can't put a further hole's energy on the same footing as the trapped first one's, so the defect may well turn positive.", "These further numbers aren't settled. A state at a charge of +1 isn't counted, since this method can't put a further, loosely held hole on the same footing as the trapped first one. If it is counted, then by r²SCAN+rVV10's own states, at +2, +1, 0, −1 and −2, without the trapped one, (+1/0) lies 0.32 eV above the valence-band top.", "These numbers aren't settled, and are only for information. Counted from the valence-band top, the runs put the level (0/−1) at 0.69 eV.", "With the Fermi level less than 0.62 eV below the conduction-band bottom its energy is below zero, so it would form until it had pushed the Fermi level back.", "The charge −1 is stable by only 0.28 eV, which is within this method's error, so it may not be stable at all. This Cs has no valence electron left to give once the defect's charge is −2, so at 0 the further holes are on the host's atoms. Only the nearest neighbours are listed, so longer bonds may be left out. HSE06 often makes so wide a gap too narrow, by a few tenths of an eV or, in the widest, by over 2 eV, so levels may lie further from one edge or both than is given, and one just inside the true gap may be missed. The edges' error also passes into the formation energies of charged states, and of those with a shallow or localised carrier."]}, "run_times": {"this_property": ["Our DFT code, r²SCAN single point, 2 runs (12 atoms): 14 s (48 k-points) and 20 s (120 k-points) on 4 vCPUs (Intel Xeon).", "Our DFT code, r²SCAN single point with band energies (12 atoms, 48 k-points, bands at 52 k-points): 13 s on 16 vCPUs (Intel Xeon).", "Our DFT code, r²SCAN single point with band energies, 2 runs (12 atoms): 13 s (48 k-points, bands at 8 k-points) and 27 s (81 k-points, bands at 4 k-points) on 4 vCPUs (Intel Xeon).", "Our DFT code, HSE06 single point with band energies (12 atoms, 48 k-points, bands at 1 k-point): 2.8 min on 16 vCPUs (Intel Xeon).", "Our DFT code, r²SCAN DFPT Γ-point phonons, permittivity and Born charges with their ground state (12 atoms, 81 k-points, 768-point k-mesh for the field's response in a reduced basis): 26 min on 16 vCPUs (Intel Xeon).", "pydefect, finite-size charge corrections, 23 runs: 2 to 7 s each on 4 vCPUs, summing to 71 s.", "Its runs, timed or not, include those on the perfect crystal, and any on an element, but not those behind its hull of competing phases."]}}